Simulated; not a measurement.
{"formula": "Sr4BiAsO", "space_group": "I4mm", "property": "surface energy and band edges", "of": {"face": "(1 1 0)", "termination": "half a plane of Sr, with Sr2BiAsO at 1.73 Å beneath it as cut"}, "method": {"name": "r²SCAN+rVV10 on a slab, with HSE06 for the band edges that are marked so", "program": "dft", "known_error": "In our tests on ten faces, ionisation energies were on average 0.4 eV off in HSE06 and 0.8 in r²SCAN, and up to 1.1 and 1.7 too low (MgO), and seven faces' affinities 0.3 and 0.4 eV off on average, and up to 0.9 and 1.2; the surface energy is untested."}, "notes": ["The band edges are the crystal's own, and leave out the face's states in the gap.", "The cut leaves half of one plane on each side, and a face that ends in a whole plane can have very different values.", "The cut breaks 6.7 Sr–As (3.28 to 3.50 Å), 6.7 Sr–Bi (3.50 to 3.55 Å) and 3.4 Sr–O (2.46 Å) bonds per nm², for the two new faces together.", "The slab is bare and stoichiometric. A learned potential (PET-OMat) chose its cut and starting positions, from which r²SCAN+rVV10 relaxed it, with its middle held. A reconstruction may have been missed.", "The remaining notes are on the crystal's structure and ground state.", "Without spin–orbit coupling, the gap in r²SCAN+rVV10 of a compound of Pb, Bi or Po can be far wider than the real one, as it is in PbTe and Bi₂Te₃.", "With spin–orbit coupling a gap in r²SCAN+rVV10 is usually too narrow, so it needn't be nearer the real one than the gap without."], "caution": "Some of these results are doubtful; see the notes after them.", "structure": {"cell": {"a": 4.888, "c": 17.271}, "sites": [["Sr", "2a", 0, 0, 0], ["Sr", "2a", 0, 0, 0.3514], ["Sr", "4b", 0, 0.5, 0.1586], ["Bi", "2a", 0, 0, 0.8036], ["As", "2a", 0, 0, 0.5315], ["O", "2a", 0, 0, 0.143]], "relaxed_in": "r²SCAN+rVV10", "starting_structure": "a calculated one, made by putting other elements into a structure from the Materials Project or the Crystallography Open Database and relaxing it with the learned potential PET-OMat", "slab": {"atoms": 42, "thickness_A": 20.7, "surface_cell": {"a": 6.91, "b": 9.3, "gamma": 111.8}}}, "values": {"surface_energy_J_per_m2": 0.73, "ionisation_energy_eV": 2.47, "electron_affinity_eV": 1.05, "ionisation_energy_hse06_eV": 2.53, "electron_affinity_hse06_eV": 0.86, "gap_at_face_eV": 1.14, "empty_surface_states_below_conduction_bottom_eV": 0.29, "tensile_surface_stress_averaged_over_directions_N_per_m": 0.4, "outer_atoms_move_out_from_slab_middle_A": {"Sr": -0.27}}, "ground_state": {"method": "r²SCAN+rVV10", "program": "dft", "energy_above_hull_meV_per_atom": 0, "magnetic_order": "none"}, "notes_on_the_results": {"notes": ["Those differ slightly, which adds to the error of any difference between the runs, and can by itself fail a check.", "The lowest of the face's empty states lies only 1.34 eV under the vacuum level, and so may reach well outside the face.", "The values leave out spin–orbit coupling, which takes the crystal's gap from 1.42 to 1.03 eV, and can move both band edges."]}, "run_times": {"this_property": ["The learned potential PET-OMat, first guess at the structure, which DFT may not use (7 atoms): 7 s on 4 vCPUs (AMD EPYC).", "The learned potential PET-OMat, screening and relaxations of candidate slabs, 4 runs (at most 128 atoms): from 39 s (1 face) to 3.3 min (13 faces) on 16 vCPUs, summing to 5.5 min.", "r²SCAN+rVV10 single point (21 atoms, 25 k-points, cell with vacuum): 86 s on 4 vCPUs (AMD EPYC).", "r²SCAN+rVV10 single point (21 atoms, 144 k-points, cell with vacuum): 89 s on 16 vCPUs (AMD EPYC).", "r²SCAN+rVV10 single point, 8 runs: from 8 s (7 atoms, 63 k-points) to 37 s (21 atoms, 8 k-points, cell with vacuum) on 4 vCPUs (AMD EPYC), summing to 2.9 min.", "r²SCAN+rVV10 single point, 14 runs: from 20 s (28 atoms, 9 k-points, cell with vacuum) to 8.0 min (84 atoms, 30 k-points, cell with vacuum) on 16 vCPUs (AMD EPYC), summing to 21 min.", "r²SCAN+rVV10 relaxation in a fixed cell, 4 runs (cell with vacuum): from 23 s (28 atoms, 6 k-points, 5 steps) to 79 s (35 atoms, 15 k-points, 6 steps) on 16 vCPUs (AMD EPYC), summing to 2.8 min.", "r²SCAN+rVV10 single point with band energies, 2 runs (cell with vacuum): 56 s (42 atoms, 9 k-points, bands at 17 k-points) and 2.1 min (35 atoms, 36 k-points, bands at 18 k-points) on 16 vCPUs.", "r²SCAN+rVV10 single point with band energies, 2 runs (7 atoms, bands at 1 k-point): 13 s (75 k-points) and 14 s (64 k-points) on 4 vCPUs (Intel Xeon).", "HSE06 single point, 3 runs: from 13 s (7 atoms, 64 k-points) to 55 s (21 atoms, 8 k-points, cell with vacuum) on 16 vCPUs (AMD EPYC), summing to 1.9 min.", "Together these used 9.8 vCPU-hours.", "These runs were for 5 cuts of its faces together."]}}